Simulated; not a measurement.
{"formula": "LaNi4Cu", "space_group": "P-6m2", "property": "plasma frequency and Fermi velocity", "method": {"name": "r²SCAN", "program": "The DFT code and BoltzTraP2 26.3.1", "known_error": "In our tests on 28 metals, its plasma frequencies missed the measured ones by 13% in the median and were mostly too high, most of all in the magnets Fe and FeSn, at 1.7 and 2.6 times the measured."}, "notes": ["BoltzTraP2 interpolated the bands from 444 irreducible k-points. The sums over the Fermi surface are at 300 K, without spin–orbit coupling. The plasma frequency is Drude's, unscreened. All electrons are taken to have one mean free path λ, which isn't calculated. Correlations that make electrons heavier are left out.", "These are the figures of the magnetic order that is given, and can change much with that order."], "caution": "The crystal's structure or ground state is in some doubt; see the notes after the results.", "values": {"plasma_frequency_eV": 3.35, "rms_fermi_velocity_1e5_m_per_s": 2.89, "resistivity_times_mean_free_path_1e-16_ohm_m2": 15.0, "lowest_plasma_frequency_eV": 3.08, "highest_plasma_frequency_eV": 3.84, "resistivity_times_mean_free_path_along_best_axis_1e-16_ohm_m2": 11.6, "resistivity_times_mean_free_path_along_worst_axis_1e-16_ohm_m2": 17.5, "spin_polarisation_of_current_percent": 27}, "structure": {"cell": {"a": 5.003, "c": 3.935}, "sites": [["La", "1a", 0, 0, 0], ["Ni", "1c", "1/3", "2/3", 0], ["Ni", "3k", 0.4993, 0.5007, 0.5], ["Cu", "1e", "2/3", "1/3", 0]], "relaxed_in": "r²SCAN", "starting_structure": "a calculated one from the Materials Project"}, "ground_state": {"method": "r²SCAN", "program": "dft", "energy_above_hull_meV_per_atom": 2, "magnetic_order": "ferromagnetic"}, "notes_on_the_results": {"notes": ["The plasma frequency is 3.08 eV in the ab plane and 3.84 along c, with a root mean square of 3.35.", "The resistivity times λ is 17.5 × 10⁻¹⁶ Ω m² in the ab plane and 11.6 along c, with a harmonic mean of 15.0.", "The mean plasma frequency is 2.67 eV for the majority spin and 2.03 eV for the minority spin, which add in squares. In these sums the two spins have 0.17 and 0.56 states per eV and atom, with root-mean-square velocities of 4.80 and 1.99 × 10⁵ m/s. With one relaxation time, the current's spin polarisation is 27%, in favour of the majority spin.", "The remaining notes are on the crystal's structure and ground state.", "DFT often gives a metal weak moments that the real one lacks, so this one's may not be real."]}, "run_times": {"this_property": ["r²SCAN single point with band energies (6 atoms, 1,300 k-points, bands at 84 k-points, spin-polarised): 40 s on 4 vCPUs (AMD EPYC).", "r²SCAN single point with band energies, 4 runs (6 atoms, 1,300 k-points, spin-polarised): from 19 s (bands at 189 k-points) to 30 s (bands at 444 k-points) on 16 vCPUs (AMD EPYC), summing to 1.7 min.", "BoltzTraP2, band interpolation and Boltzmann transport, 3 runs (6 atoms): from 8 s (12 bands, 189 irreducible k-points) to 10 s (14 bands, 84 irreducible k-points) on 4 vCPUs (AMD EPYC), summing to 27 s.", "Together these used 31 vCPU-minutes."]}}